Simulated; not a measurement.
{"formula": "Sr2In3PaSe6", "space_group": "C2/m", "property": "refractive index and optical absorption", "method": {"name": "r²SCAN+rVV10 by independent particles, moved to HSE06's gap, without excitons, local fields, phonons or spin–orbit coupling", "program": "dft", "known_error": "In our tests on 54 crystals with direct gaps over 1.2 eV, it missed the refractive index measured below the gap by 3% on average, while Abbe numbers were about a quarter too high, and absorption near the edge was often only half the measured."}, "notes": ["If p, d or f levels of Pa form a band edge, spin–orbit coupling mixes them, which can brighten a weak or forbidden transition, though not one that parity forbids. r²SCAN+rVV10 misplaces the f levels of Pa, so the transitions from or to them are unreliable.", "The onsets share the error of HSE06's gap. In our three tests on gaps that end in an empty f level, HSE06 without spin–orbit coupling lay 0 to 1.1 eV above the measured optical gap.", "Coordinates of k are in the reciprocal axes of the conventional cell.", "The remaining notes are on the crystal's structure and ground state.", "Few compounds of Pa have been made, so a missing competing phase is likelier than usual.", "With spin–orbit coupling a gap in r²SCAN+rVV10 is usually too narrow, so it needn't be nearer the real one than the gap without."], "caution": "Some of these results are doubtful; see the notes after them.", "values": {"refractive_index_at_long_wavelengths": 2.73, "electronic_permittivity": 7.47, "refractive_index_at_589_nm": 3.13, "refractive_index_at_589_nm_by_polarisation": {"along a": 3.0, "along b": 3.01, "perpendicular to the ab plane": 3.38}, "birefringence_at_long_wavelengths": 0.208, "birefringence_at_589_nm": 0.372, "abbe_number": null, "onset_of_direct_absorption_at_1_per_μm_eV": 2.26, "onset_above_band_gap_eV": 0.55, "onset_of_direct_absorption_at_10_per_μm_eV": 2.55, "direct_absorption_at_589_nm_per_μm": 0.2, "efficiency_of_an_ideal_solar_cell_0.5_μm_thick_by_direct_absorption_percent": 13.7}, "structure": {"cell": {"a": 7.516, "b": 12.934, "c": 7.889, "beta": 107.93}, "sites": [["Sr", "4g", 0, 0.166, 0], ["In", "2c", 0, 0, 0.5], ["In", "4h", 0, 0.3332, 0.5], ["Pa", "2b", 0, 0.5, 0], ["Se", "4i", 0.2748, 0, 0.2286], ["Se", "8j", 0.2222, 0.3501, 0.2158]], "relaxed_in": "r²SCAN+rVV10", "starting_structure": "a calculated one from the Alexandria database"}, "ground_state": {"method": "r²SCAN+rVV10", "program": "dft", "energy_above_hull_meV_per_atom": 72, "magnetic_order": "none"}, "notes_on_the_results": {"notes": ["Every transition is moved up by 0.67 eV, which makes the least direct gap 1.79 eV, as in HSE06. The band gap in HSE06 is 1.71 eV, and without phonons nothing is absorbed between the two.", "The transition across r²SCAN+rVV10's least direct gap, at the zone-boundary point k = (0, 0, 0.5), is forbidden or nearly so: its Kane energy 2|p|²/m is under 0.01 eV. The first transition at that point whose mean Kane energy is 1 eV or more lies 2.07 eV higher.", "Direct absorption that is under 1 per μm, but can still matter in a thick piece, begins at the least direct gap of 1.79 eV.", "The polarisations' onsets lie close together: their spread, from where one reaches 1 per μm to where all do, is 0.04 eV.", "Up to 9 eV, the mean ε₂, smoothed by 0.1 eV, has peaks of 4.3 at 2.8 eV, 13 at 4.0 eV and 14 at 5.3 eV.", "Light of 589 nm lies above the direct gap, so the index there is the real part of a complex one, which we haven't tested and which can change fast with the wavelength. The mean index rises by 0.4578 from 656 to 486 nm, for an Abbe number of 4.7, which doesn't count, since the crystal absorbs at or near those wavelengths.", "Sunlight (AM1.5G) offers 22.2 mA/cm² above the band gap of 1.71 eV, of which a film 500 nm thick on a mirror, with no reflection at its front, absorbs 10.7 by direct transitions. With only the radiative loss of a perfect absorber with that gap, a film's efficiency would be 13.7%.", "Spin–orbit coupling, which is left out, narrows the least direct gap by 0.09 eV, and may move the onsets by as much.", "The remaining notes are on the crystal's structure and ground state.", "At its size, the gap in r²SCAN+rVV10 is typically 20 to 40% too narrow, by our tests, and can be under half the real one."]}, "run_times": {"this_property": ["HSE06 single point with band energies (12 atoms, 45 k-points, bands at 6 k-points): 7.5 min on 16 vCPUs (Intel Xeon).", "r²SCAN+rVV10 single point with independent-particle optics (12 atoms, 45 k-points, 170 bands, k·p interpolation between the k-points): 3.3 min on 4 vCPUs (Intel Xeon).", "r²SCAN+rVV10 single point with independent-particle optics (12 atoms, 45 k-points, 1 k-point for the optics, 42 empty bands): 85 s on 4 vCPUs (Intel Xeon).", "Together these used 2.3 vCPU-hours."]}}